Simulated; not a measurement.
{"formula": "Pd2PtBi6", "space_group": "P-31m", "property": "Bader charges", "method": {"name": "r²SCAN+rVV10, with Bader's analysis of the density", "program": "our DFT code", "known_error": "In our tests on over 100 crystals, our DFT code's and VASP's mean charges of an element differed by 0.01 e in the median, and by about 0.3 e at most, in perchlorates, where our DFT code's match a calculation with all the electrons."}, "notes": ["A Bader charge is not an oxidation state: in a salt it's usually smaller, and in an alloy it also counts how the atoms share the space.", "Our own script averages the atoms' charges, and gives any maximum of the density on a bond between two like atoms of a non-metal or metalloid to those atoms.", "Electrons between the atoms, as in an electride, count as an atom's unless the density has a maximum there.", "The values leave out spin–orbit coupling."], "structure": {"cell": {"a": 7.055, "c": 5.555}, "sites": [["Pd", "2c", "1/3", "2/3", 0], ["Pt", "1b", 0, 0, 0.5], ["Bi", "6k", 0.3547, 0, 0.2756]], "relaxed_in": "r²SCAN+rVV10", "starting_structure": "a calculated one from the Alexandria database"}, "values": {"mean_charges_e": {"Pd": -0.56, "Pt": -0.83, "Bi": 0.33}, "mean_basin_volumes_Å3": {"Pd": 20.6, "Pt": 26.1, "Bi": 28.7}}, "ground_state": {"method": "r²SCAN+rVV10", "program": "our DFT code", "energy_above_hull_meV_per_atom": 68, "magnetic_order": "none"}, "run_times": {"this_property": ["Our DFT code, r²SCAN+rVV10 single point with Bader charges (9 atoms, 441 k-points): 70 s on 4 vCPUs (Intel Xeon)."]}}